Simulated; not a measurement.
{"step": "cyclo[C(O)CHCH2CHCHCHCHCH]* → cyclo[CCHCH2CHCHCHCHCH]* + O*", "face": "Rh(100)", "about": "Part of a network of reactions for the thermal atomic layer deposition of Rh on itself. The slab was cut from the crystal at rev-vdW-DF2's lattice (a = 3.811 Å), and is 7.6 Å thick, with its lowest 60% of atoms held. In rev-vdW-DF2 its surface energy is 14% above that of the lowest face that was tried, (111). In rev-vdW-DF2's tests of this slab with Cl, CO and an adatom, a finer k-mesh than the energies' moved an energy of adsorption by up to 0.01 eV (0.6%), a wider cell (where the site was the same) by 0.007 eV (0.4%), and more held layers by 0.02 eV (1.1%), where the percentages are of those energies' mean size.", "method": "Plane-wave PAW DFT in our DFT code. rev-vdW-DF2 made the structures and vibrations, from starts that learned potentials proposed, and r²SCAN+rVV10, optB88-vdW and RPBE are single points on those structures. optB88-vdW is close kin to rev-vdW-DF2, so their agreement shows little, and RPBE has no dispersion, so it binds large fragments too weakly. A star marks what is adsorbed. Each fragment is alone in its cell on a clean face, where a film that grows is crowded and rough. Energies are electronic, with no zero-point energy unless they say so. The slab is Rh80, with its lowest 48 atoms held, in a cell of 1.16 nm² by 25 Å, with a dipole correction. Its k-mesh is 2×2 shifted for structures and 3×3 for energies, which are extrapolated from a Gaussian smearing of 0.2 eV. Each energy had a search for lower electronic states. rev-vdW-DF2's also tested for a magnet, and the other methods have spin only where it found one. Wavenumbers are with the slab held still, so by the reduced mass the stretch of a bond to one of its atoms is too low, by up to about half where that atom is much the lighter. Reactants and products are each at their lowest found, and apart, from runs that aren't among those timed here. Atoms count as bonded within 1.22 times the sum of their covalent radii plus 0.1 Å, and hollows of different stacking aren't told apart.", "search": "The learned potential PET-MAD began 18 scans and 40 guesses with the bonds half made, and refined the lowest, which it also tried at 24 other places. Another learned potential climbed from 32 copies of the lowest tops. DFT tried 1 of the lowest paths, and a lower one may exist. Moves between sites and conformers are taken to be faster than the step. One calculator jumped between all these structures, which is the likely cause of any warning on its trajectory's energy.", "known_errors": ["Against 15 barriers of small molecules on Ru, Rh, Ir and NiAl, derived from measurements (three are those of functionals that match molecular beams, one of them RPBE), the mean absolute error was 0.41 eV (46% of the mean size) in rev-vdW-DF2, 0.50 (55%) in r²SCAN+rVV10, 0.35 (39%) in optB88-vdW and 0.16 (18%) in RPBE. On average rev-vdW-DF2 put the 7 from the gas 0.56 eV (77%) too low, the 5 splittings on the surface 0.29 eV (31%) too low and the 3 recombinations 0.28 eV (22%) too high. In rev-vdW-DF2, 29 differences between them of over 0.2 eV (0.87 on average) were 58% off, and 86% had the right sign. So rev-vdW-DF2 missed our pass mark (0.2 eV and 25%, with differences under 50% off and 85% right in sign). RPBE met it. Trends between faces are barely tested. No measured case had a halogen, a precursor or a large ligand, or was on Mo or a silicide.", "A random 162 steps were searched again on PET-MAD alone, about three times as hard and from another seed. In rev-vdW-DF2 its top was over 0.1 eV lower (about 14% of a typical barrier) in 24, and that much higher in 11. Only 10 of the lower ones were converged saddles that lead to the products, and those were at most 0.5 eV lower.", "As a test of the program alone, VASP made r²SCAN+rVV10 single points on the same structures for 1099 steps of smaller fragments without spin. Its barriers differed from our DFT code's by a mean 0.004 eV (0.6% of their mean size), and by at most 0.03."], "outcome": "The top is a saddle that was converged on DFT's forces, with a negative curvature along its mode. DFT relaxations from its two sides gave the structures before and after it. Those could stop at 0.05 eV/Å, so either may be a shelf and no true minimum.", "top_above_the_reactants_eV": {"rev-vdW-DF2": 1.39, "r²SCAN+rVV10": 1.54, "optB88-vdW": 1.39, "RPBE": 1.38, "range": "0.16 eV, 11% of their mean size (0.15 eV without RPBE)"}, "reaction_energy_eV": {"rev-vdW-DF2": 0.44, "r²SCAN+rVV10": 0.4, "optB88-vdW": 0.5, "RPBE": 0.52, "range": "0.12 eV, 26% of their mean size (0.10 eV without RPBE)", "signs": "agree"}, "rates": {"about": "By transition-state theory, at kT/h over the highest in free energy of the top and the two sides, with no tunnelling, diffusion or count of equivalent paths. Where two fragments meet, a constant is per site, and is to be multiplied by both coverages. The adsorbate's atoms vibrate harmonically on a rigid slab, with imaginary modes and those under 50 cm⁻¹ raised to that, which understates the entropy of what is loosely bound.", "°C": [200, 300, 400], "forward": {"rev-vdW-DF2_zero_point_change_to_the_top_eV": -0.11, "rev-vdW-DF2_prefactor_over_the_top_at_300_°C_per_s": "1.2e+13", "log10_rate_constant_per_s": {"rev-vdW-DF2": [-0.7, 1.8, 3.5], "r²SCAN+rVV10": [-2.3, 0.5, 2.4], "optB88-vdW": [-0.6, 1.8, 3.6], "RPBE": [-0.5, 1.9, 3.7], "range": [1.8, 1.4, 1.3], "range_without_RPBE": [1.7, 1.3, 1.2]}}, "backward": {"rev-vdW-DF2_zero_point_change_to_the_top_eV": 0.0, "rev-vdW-DF2_prefactor_over_the_top_at_300_°C_per_s": "4.6e+12", "log10_rate_constant_per_s": {"rev-vdW-DF2": [2.5, 4.3, 5.5], "r²SCAN+rVV10": [0.5, 2.6, 4.1], "optB88-vdW": [3.1, 4.8, 6.0], "RPBE": [3.5, 5.1, 6.3], "range": [3.0, 2.5, 2.2], "range_without_RPBE": [2.6, 2.2, 1.9]}}}, "in_rev-vdW-DF2": {"apart": {"cyclo[C(O)CHCH2CHCHCHCHCH]*": "O to 2 Rh; C to 1 Rh (×7)", "cyclo[CCHCH2CHCHCHCHCH]*": "C to 2 Rh; C to 1 Rh (×6)", "O*": "O to 4 Rh"}, "along_the_path": {"before": {"eV_against_the_top_on_the_structures_mesh": -1.37, "parting_O1–C2_Å": 1.36, "bonded": "O to 2 Rh; C to 1 Rh (×7)"}, "top": {"eV_against_the_top_on_the_structures_mesh": 0.0, "parting_O1–C2_Å": 2.31, "bonded": "O to 2 Rh; C to 2 Rh; C to 1 Rh (×6)"}, "after": {"eV_against_the_top_on_the_structures_mesh": -0.35, "parting_O1–C2_Å": 3.11, "bonded": "O to 2 Rh; C to 2 Rh; C to 1 Rh (×6)"}}, "at_the_top": {"bonds_to_the_slab_Å": {"O1–Rh(s)": [1.94, 1.94], "C2–Rh(s)": [1.98, 2.43], "C3–Rh(s)": [2.1], "C5–Rh(s)": [2.28], "C7–Rh(s)": [2.17], "C9–Rh(s)": [2.18], "C11–Rh(s)": [2.19], "C16–Rh(s)": [2.13]}, "own_bonds_Å": {"C2–C3": 1.43, "C3–C5": 1.46, "C5–C7": 1.43, "C7–C9": 1.46, "C9–C11": 1.43, "C11–C13": 1.52, "C2–C16": 1.4, "C13–C16": 1.52}, "bader_charge_e": -0.84, "bader_charges_e": {"O1": -0.73, "C2": -0.14, "C3": -0.05, "C5": -0.06, "C7": -0.07, "C9": -0.08, "C11": -0.07, "C13": 0.06, "C16": -0.03}, "work_function_eV": {"clean": 5.37, "with_it": 4.44}, "d_band_centre_of_the_bonded_atoms_when_clean_eV": -1.7, "largest_move_of_a_slab_atom_Å": 0.19, "wavenumbers_cm-1": "224i 67 104 118 165 264 297 315 331 377 393 403 437 459 482 534 603 614 702 728 751 772 796 814 835 853 899 919 955 1024 1056 1167 1186 1209 1255 1266 1324 1353 1386 1389 1422 1430 1452 2864 2923 2962 2979 2988 3004 3010 3038", "structure_Å": "O1 0.00 0.00 1.43; C2 2.26 0.28 1.76; C3 2.71 -1.04 2.06; H4 2.00 -1.66 2.63; C5 4.10 -1.45 2.18; H6 4.19 -2.48 2.55; C7 5.34 -0.73 2.21; H8 6.18 -1.33 2.58; C9 5.66 0.69 2.15; H10 6.74 0.85 2.26; C11 4.89 1.89 2.30; H12 5.54 2.76 2.47; C13 3.54 2.09 2.96; H14 3.57 1.63 3.97; H15 3.41 3.17 3.12; C16 2.29 1.60 2.24; H17 1.36 2.10 2.51; Rh(s) -0.31 -1.40 0.12; Rh(s) -0.30 1.37 0.10; Rh(s) 2.41 -1.40 0.01; Rh(s) 2.41 1.39 0.13; Rh(s) 5.12 -1.39 0.15; Rh(s) 5.10 1.41 0.17"}}, "run_times": ["a search for a fragment's poses with the learned potential PET-MAD (97 atoms): 970 s on 16 vCPUs (AMD EPYC).", "a search for a step's saddles with the learned potential PET-MAD (97 atoms): 1,283 s on 16 vCPUs (AMD EPYC).", "rev-vdW-DF2 search for a saddle and its ends in our DFT code, with the learned potential PET-MAD choosing the steps (97 atoms): 670 s on 16 vCPUs (Intel Xeon).", "rev-vdW-DF2 relaxation of a slab in our DFT code (80 atoms): 67 s on 16 vCPUs (Intel Xeon).", "rev-vdW-DF2 single point on a slab in our DFT code, with a search for lower electronic states, 3 runs (80 to 97 atoms): 36 to 842 s each on 16 vCPUs (AMD EPYC, Intel Xeon).", "r²SCAN+rVV10 single point on a slab in our DFT code, with a search for lower electronic states, 2 runs (80 to 97 atoms): 157 to 260 s each on 16 vCPUs (AMD EPYC, Intel Xeon).", "optB88-vdW single point on a slab in our DFT code, with a search for lower electronic states, 2 runs (80 to 97 atoms): 97 to 129 s each on 16 vCPUs (AMD EPYC, Intel Xeon).", "RPBE single point on a slab in our DFT code, with a search for lower electronic states, 2 runs (80 to 97 atoms): 63 to 153 s each on 16 vCPUs (AMD EPYC, Intel Xeon).", "searches for saddles and their ends with a learned potential, and not DFT (97 atoms): 23 s on one shared H100.", "rev-vdW-DF2 force constants of an adsorbate by finite differences in our DFT code, 3 runs (97 atoms): 766 to 1,279 s each on 16 vCPUs (AMD EPYC, Intel Xeon)."]}